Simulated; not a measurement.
{"formula": "La5Ir2AgIn2", "space_group": "P4/mbm", "property": "relaxed structure and formation energy", "method": {"name": "r²SCAN", "program": "our DFT code", "known_error": "On alloys and other crystals with few anions or none in our tests, it missed measured formation enthalpies by 0.05 eV per atom and volumes by 1.5% on average. Its competing phases and elements may have used any of our builds. Put on one zero, their energies agreed within 0.13 meV per atom in nine of ten, but about one magnetic run in fifty ended in another state."}, "notes": ["A learned potential took the relaxation's first steps, and DFT finished it. No distortion of lower symmetry was looked for, except any that an order of spins or orbitals brings, so the crystal may be unstable against one.", "The values with spin–orbit coupling rest on a further run, with no atom moved. All the others leave it out. In our tests on six compounds, our DFT code and VASP differed by 0.01 eV per atom on average in the coupling's effect on the formation energy.", "The hull is built from a list of measured and predicted phases of these elements, in the same method. Most of those were relaxed by a learned potential and then loosely by DFT, which in a few left the potential's cell as it was.", "In our tests the cohesive energies of 22 transition metals missed by 0.4 eV per atom on average, and a compound carries its elements' errors in proportion.", "The states at the Fermi level are averaged over about 0.1 eV.", "A label such as La1 counts that element's sites, in the structure's order.", "The formation energy is relative to double hcp La, fcc Ir, fcc Ag and tetragonal In.", "Our list of phases has no other structure of this formula, so none was compared."], "structure": {"cell": {"a": 12.247, "c": 3.839}, "sites": [["La", "2c", 0, 0.5, 0.5], ["La", "8j", 0.0664, 0.2088, 0.5], ["Ir", "4g", 0.361, 0.861, 0], ["Ag", "2a", 0, 0, 0], ["In", "4g", 0.1855, 0.6855, 0]], "relaxed_in": "r²SCAN", "before_relaxation": {"source": "a calculated one from the Alexandria database", "space_group": "P4/mbm", "cell": {"a": 12.267, "c": 3.854}, "sites": [["La", "2c", 0, 0.5, 0.5], ["La", "8j", 0.0678, 0.2084, 0.5], ["Ir", "4g", 0.3639, 0.8639, 0], ["Ag", "2a", 0, 0, 0], ["In", "4g", 0.183, 0.683, 0]]}}, "values": {"formation_energy_eV_per_atom": -0.615, "energy_above_hull_meV_per_atom": 66, "cohesive_energy_eV_per_atom": 4.77, "band_gap_eV": 0.0, "states_at_fermi_level_per_eV_per_atom": 0.57, "unenhanced_sommerfeld_coefficient_mJ_per_K2_per_mol_of_atoms": 1.33, "density_g_per_cm3": 8.17, "volume_Å3_per_atom": 28.79, "magnetic_order": "none", "formation_energy_with_spin_orbit_eV_per_atom": -0.602, "band_gap_with_spin_orbit_eV": 0.0, "states_at_fermi_level_with_spin_orbit_per_eV_per_atom": 0.54, "dimensions_of_bonding": 3, "is_polar": false, "nearest_neighbours_Å": {"La–Ir": 2.82, "Ir–In": 3.04, "La–Ag": 3.3}, "neighbours": {"La1": "4 Ir at 3.08 Å, 6 La (4 at 3.66 and 2 at 3.84 Å) and 4 In at 3.74 Å", "La2": "2 Ir at 2.82 Å (86° apart), 2 Ag at 3.30 Å, 4 In (2 at 3.60 and 2 at 3.86 Å) and 6 La at 3.66 to 3.89 Å", "Ir": "6 La (4 at 2.82 and 2 at 3.08 Å) and 1 In at 3.04 Å", "Ag": "8 La at 3.30 Å [cube]", "In": "1 Ir at 3.04 Å, 10 La (4 at 3.60, 2 at 3.74 and 4 at 3.86 Å) and 2 In at 3.84 Å"}, "shortest_distances_of_other_pairs_Å": {"Ir–Ir": 3.84, "Ag–Ag": 3.84}, "lowest_mixture_of_other_formulas": [{"formula": "La11Ir4In9", "space_group": "Cmmm", "share_of_atoms": 0.4, "formation_energy_eV_per_atom": -0.75, "structure_is_from": "Alexandria"}, {"formula": "La2IrAg", "space_group": "P2_1/m", "share_of_atoms": 0.267, "formation_energy_eV_per_atom": -0.613, "structure_is_by_analogy": true}, {"formula": "La4Ir2Ag", "space_group": "Pnma", "share_of_atoms": 0.233, "formation_energy_eV_per_atom": -0.65, "structure_is_by_analogy": true}, {"formula": "LaIn", "space_group": "I4/mmm", "share_of_atoms": 0.1, "formation_energy_eV_per_atom": -0.66, "structure_is_from": "our own calculations"}], "energy_above_that_mixture_meV_per_atom": 66}, "notes_on_the_results": {"notes": ["No lower state came from starting with parallel spins."]}, "run_times": {"relaxation_and_ground_state": ["The learned potential PET-MAD, first guess at the structure, which DFT may not use (20 atoms): 9 s on 4 vCPUs (AMD EPYC).", "Our DFT code, r²SCAN single point, 2 runs (20 atoms): 32 s (81 k-points, light settings) and 44 s (16 k-points, spin-polarised) on 4 vCPUs (Intel Xeon).", "Our DFT code, r²SCAN single point, 3 runs (20 atoms): from 15 s to 22 s (both of those: 81 k-points, spin-polarised, light settings) on 16 vCPUs, summing to 56 s.", "Our DFT code, r²SCAN relaxation (20 atoms, 90 k-points, 5 steps): 35 s on 16 vCPUs (Intel Xeon).", "Our DFT code, r²SCAN single point with band energies (20 atoms, 80 k-points, bands at 65 k-points): 48 s on 16 vCPUs (Intel Xeon).", "Our DFT code, r²SCAN single point with density of states (20 atoms, 32 k-points, 256-point k-mesh for the density of states): 21 s on 16 vCPUs (Intel Xeon).", "Our DFT code, r²SCAN+SOC single point with density of states (20 atoms, 32 k-points, 256-point k-mesh for the density of states): 88 s on 16 vCPUs (Intel Xeon).", "Together these used 72 vCPU-minutes."]}}